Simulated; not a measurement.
{"material": "amorphous As₃₇Ge₂₈Te₃₅", "family": "selector and phase-change alloys", "design": {"base": "Ge", "second": "Te", "second_percent": 35, "third": "As", "third_percent": 37, "fourth": null, "fourth_percent": 0}, "nominal_atomic_percent": {"As": 37.0, "Ge": 28.0, "Te": 35.0}, "method": "A learned potential (a NEP) cooled 6 melts of about 100 atoms (starting temperature 1200 K) at 0.7 K/ps, under 0.3 GPa, and another, PET-MAD, annealed them. r²SCAN+rVV10 then relaxed each glass's atoms and volume at 0 K. The melts were cooled under a load, which was chosen to bring six trial glasses near their measured densities. So fast a quench leaves more disorder than a real glass has, and the composition may really crystallise or unmix. The cells were relaxed in r²SCAN+rVV10 at one k-point, without spin, first by VASP and then more tightly by our DFT code, which moved a cell's atoms by up to 0.07 Å. The density, the neighbours, the spectrum and HSE06's levels are our DFT code's, of the cells as it left them. The moduli, the formation energy and any dielectric constant are VASP's, of the cells as VASP had left them. A cell counts as relaxed if no force is over 0.15 eV/Å. A learned potential proposes how the ions follow a strain or a field, and directions in which it slides are pinned. That can leave one cell's modulus a fifth too high. The moduli are Voigt's averages, an upper bound. Neighbours are counted within 0.4 Å of the sum of their covalent radii but not across four-membered rings, and their means are over the atoms. The mean bond length averages each kind of bond's median. The formation energy is from the elements' crystals and molecules, whose runs had their own cutoff and k-meshes, with no correction. The electrons' responses are plain r²SCAN's. The spectrum is our DFT code's, of independent electrons on a 2×2×2 mesh, with the empty bands raised by HSE06's shift. Tauc's line is fitted where α is 100,000 to 400,000 per cm. The index is at 1550 nm, from that spectrum alone. The index leaves out the defects' absorption, below the Tauc gap or under 0.25 eV in r²SCAN. A nearly gapless cell's index can be a fifth from the others'. In plain r²SCAN the mean gap of the cells is 0.43 eV at Γ, but 0.31 eV on the spectrum's mesh, so a gap at Γ can overstate a cell's band gap.", "check_against_measurements": {"summary": "Against measurements on chalcogenide films and glasses, this method's mean error, and its root-mean-square error in a change, were: density 3% low and 4% (32 cases, and 1 with no value); Young's modulus 14% low and 20% (32 cases); index 7% high and 11% (18 cases); dielectric constant κ 4% high and 24% (8 cases, and 2 with no value); Tauc gap 22% low and 29% (27 cases). Over amorphous materials of all sorts, they were 1% high and 2% for 50 bond lengths, and 1% high and 13% for 53 coordination numbers. Between like materials the Tauc gap did no better than predicting no change. There were too few cases to judge dielectric constant κ. No formation energy or thermal conductivity was compared. The check didn't have our DFT code's relaxation, spectra and levels, so the errors with those are untested.", "properties": {"density": {"bar": "met", "least_change_taken_as_resolved": "10%"}, "Young's modulus": {"bar": "missed, with an error in a change of 20%, against a bar of 13% and 44% for predicting no change", "least_change_taken_as_resolved": "22%"}, "refractive index": {"bar": "missed, with an error in a change of 11%, against a bar of 3.5% and 22% for predicting no change", "least_change_taken_as_resolved": "13%"}, "mean bond length": {"bar": "missed, with an error in a change of 2.7% among films, against a bar of 2% and 22% for predicting no change", "least_change_taken_as_resolved": "4%"}, "mean coordination number": {"bar": "missed, with an error in a change of 13% (15% among films), against a bar of 10% and 69% for predicting no change", "least_change_taken_as_resolved": "17%"}}, "failed": {"Tauc gap, between like materials": "an error in a change of 29%, against a bar of 9% and 24% for predicting no change"}}, "density_g_per_cm3": {"mean": 5.24, "standard_error": 0.027, "cells": 6}, "youngs_modulus_gpa": null, "refractive_index": {"mean": 4.267, "standard_error": 0.065, "cells": 6}, "tauc_gap_ev": {"mean": 0.59, "standard_error": 0.031, "cells": 6}, "mean_coordination": {"mean": 2.947, "standard_error": 0.008, "cells": 6}, "mean_bond_length_angstrom": {"mean": 2.571, "standard_error": 0.006, "cells": 6}, "formation_energy_ev_per_atom": {"mean": 0.082, "standard_error": 0.004, "cells": 6}, "reuss_lower_bound_on_youngs_modulus_gpa": null, "neighbours": {"As": {"As": {"number": 1.495, "median_distance_angstrom": 2.487}, "Ge": {"number": 1.05, "median_distance_angstrom": 2.481}, "Te": {"number": 0.486, "median_distance_angstrom": 2.639}}, "Ge": {"As": {"number": 1.387, "median_distance_angstrom": 2.481}, "Ge": {"number": 0.429, "median_distance_angstrom": 2.521}, "Te": {"number": 1.964, "median_distance_angstrom": 2.649}}, "Te": {"As": {"number": 0.514, "median_distance_angstrom": 2.639}, "Ge": {"number": 1.571, "median_distance_angstrom": 2.649}, "Te": {"number": 0.105, "median_distance_angstrom": 2.926}}}, "spectrum": {"note": "Near and below the gap it includes the defect states that so fast a quench leaves. There one cell's transition can dominate, and so coarse a mesh can exaggerate it. Points that those lowest transitions dominate are left out.", "photon_energy_ev": [0.1, 1.1, 1.6, 2.1, 2.6, 3.1, 3.6], "epsilon_2": [0.0, 5.794, 9.941, 12.334, 13.854, 14.672, 14.743]}, "each_cells_hse06_gap_between_levels_at_gamma_ev": [0.858, 0.466, 0.506, 0.51, 0.76, 0.896], "hse06_shift_of_the_spectrum_ev": 0.299, "each_cells_refractive_index": [4.212, 4.437, 4.427, 4.215, 4.312, 4.025], "notes_on_the_results": {"why_null": "Values of youngs_modulus_gpa and reuss_lower_bound_on_youngs_modulus_gpa that aren't known to be sound are left out.", "remarks": ["Cell 1 gave no response to a field. As VASP had left it, its Born charges missed their sum rule by over 0.1 e an atom, as a stalled run's can, and it is left out.", "Cell 2 gave no response to a field. As VASP had left it, its ε∞ was very uneven or far too large, as a level in the gap can make it, and is left out.", "Cell 3 gave no response to a field. As VASP had left it, its gap in r²SCAN is under 0.25 eV, which is too narrow for a finite field.", "Cell 4 gave no response to a field. As VASP had left it, its gap in r²SCAN is under 0.25 eV on the spectrum's finer mesh, which is too narrow for a finite field, and its response is left out.", "HSE06's highest filled and lowest empty levels at Γ may be a defect's.", "HSE06's shift is how much further apart it puts the six levels on each side of the gap, on average, than r²SCAN does.", "Tauc's line is fitted to the cells' mean r²SCAN spectrum of independent electrons, raised by HSE06's shift, where α is 100,000 to 400,000 cm⁻¹.", "The cells that have a spectrum have a mean density of 5.240 g/cm³.", "These cells' mean spectrum absorbs at the index's wavelength (α is about 30,000 cm⁻¹), so that figure is the real part."]}, "run_times": ["melt and quench on a learned NEP in LAMMPS, and an anneal on PET-MAD-S 1.6, 6 runs (97 to 103 atoms): 1,063 to 1,611 s each on 4 vCPUs (AMD EPYC).", "r²SCAN+rVV10 relaxation in our DFT code, 6 runs (97 to 103 atoms): 58 to 175 s each on 8 vCPUs (AMD EPYC, Intel Xeon).", "r²SCAN optical spectrum and HSE06 levels in our DFT code, 6 runs (97 to 103 atoms): 108 to 177 s each on 16 vCPUs (AMD EPYC, Intel Xeon)."]}